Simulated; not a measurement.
{"formula": "Li2V6O13", "space_group": "C2/m", "property": "Bader charges", "method": {"name": "r²SCAN+U (U = 1 eV on V), with Bader's analysis of the density", "program": "our DFT code", "known_error": "In our tests on over 100 crystals, our DFT code's and VASP's mean charges of an element differed by 0.01 e in the median, and by about 0.3 e at most, in perchlorates, where our DFT code's match a calculation with all the electrons."}, "notes": ["Sites are numbered by element in the order of the structure's list, and are given only where an element's atoms differ by 0.05 e or more.", "A Bader charge is not an oxidation state: in a salt it's usually smaller, and in an alloy it also counts how the atoms share the space.", "Our own script averages the atoms' charges, and gives any maximum of the density on a bond between two like atoms of a non-metal or metalloid to those atoms.", "Electrons between the atoms, as in an electride, count as an atom's unless the density has a maximum there.", "The remaining notes are on the crystal's structure and ground state.", "r²SCAN+U can choose the wrong magnetic order, or give one to a crystal that really has none.", "A U can give moments to a compound with one d electron that really has none, as it does the metal SrVO₃, and VO₂, whose ions really pair."], "caution": "The crystal's structure or ground state is in some doubt; see the notes after the results.", "structure": {"cell": {"a": 11.85, "b": 3.642, "c": 10.996, "beta": 100.36}, "sites": [["Li", "4i", 0.4048, 0, 0.857], ["V", "4i", 0.0921, 0, 0.6063], ["V", "4i", 0.1445, 0, 0.9514], ["V", "4i", 0.2047, 0, 0.3609], ["O", "2a", 0, 0, 0], ["O", "4i", 0.0689, 0, 0.4285], ["O", "4i", 0.1115, 0, 0.8005], ["O", "4i", 0.1541, 0, 0.2114], ["O", "4i", 0.261, 0, 0.5963], ["O", "4i", 0.3186, 0, 0.9929], ["O", "4i", 0.3751, 0, 0.3739]], "relaxed_in": "r²SCAN+U (U = 1 eV on V)", "starting_structure": "a measured one from the Crystallography Open Database"}, "values": {"mean_charges_e": {"Li": 0.92, "V": 2.17, "O": -1.14}, "charges_of_unlike_sites_e": {"O1": -1.22, "O2": -1.14, "O3": -0.98, "O4": -1.07, "O5": -1.23, "O6": -1.25, "O7": -1.15}, "mean_basin_volumes_Å3": {"Li": 3.7, "V": 7.3, "O": 14.0}}, "ground_state": {"method": "r²SCAN+U", "program": "our DFT code", "energy_above_hull_meV_per_atom": 53, "magnetic_order": "ferromagnetic", "kind_of_order_is_decided_in_this_method": false}, "notes_on_the_results": {"notes": ["The remaining notes are on the crystal's structure and ground state.", "The magnetic order is undecided, since the lowest states are too close to rank with confidence.", "The crystal comes out as a metal with its U, which suits insulators: a U favours moments, and an order of charges or orbitals that would open a gap can be missed."]}, "run_times": {"this_property": ["Our DFT code, r²SCAN+U single point with Bader charges (21 atoms, 450 k-points, spin-polarised): 76 s on 16 vCPUs (AMD EPYC)."]}}